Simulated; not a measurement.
{"material": "amorphous SiO₂/largely crystalline HfO₂ with an oxide layer of 75% Nb and 25% Al", "family": "dipole layers between amorphous silica and largely crystalline hafnia", "design": {"dopant": "Nb", "codopant": "Al", "share": 25}, "added_cations_1e14_per_cm2": {"Al": 1.81, "Nb": 5.44}, "method": "Learned potentials made this structure. NEP89 quenched the two films, and PET-MAD relaxed them, and then, with every mass set to 25 u, melted the middle of the stack at 5000 K, held it at 3200 K for 4.5 ps, cooled it to 1400 K in 9 ps and then to 100 K, and relaxed it. r²SCAN at 500 eV (PAW, Γ point, dipole correction) then relaxed it for up to 12 steps, towards 0.12 eV/Å. Atoms tagged 0 stayed where the potentials put them, and those tagged 2 moved as one body. The undoped stacks' and crystalline oxides' values were calculated beforehand in the DFT code, with the same PAW files. A threshold shift is the vacuum step of a blank, which is the same stack with a layer of HfO₂, less this stack's.", "check_against_measurements": "This method missed its check: for six elements, differences between mean shifts were 0.32 V off, where 0.25 was allowed and predicting no change gives 0.44. That supports a large change's direction, and not its size. The other quantities are unchecked. Measured with Al alone, in other stacks: +40 mV for each 10¹⁴/cm² (Suarez-Segovia et al., IEEE Electron Device Letters), and +0.12 V for 0.56 nm of its oxide (Zheng et al., IEEE Transactions on Electron Devices, 2022). No measured shift was compared for Nb.", "limits": "There is no silicon channel, gate metal or fixed charge, and the layer was put at the interface by hand. The potentials have no explicit long-range electrostatics. PET-MAD's energies favour large dipoles more than r²SCAN's do, so it probably exaggerates differences between layers. The slab's free faces can set its gap. The melt's height is fixed by an assumed volume for each oxide, which the added thickness mostly repeats.", "note": "This is one small glass. Its step scatters from glass to glass by 0.6 to 1.2 V, depending on the layer, so only the mean of many is a prediction. A state's shares are as the DFT code divides it among the atoms, and another division would give other shares.", "zero_of_the_shifts": "The blank only adds HfO₂ to HfO₂, which should shift nothing, yet its vacuum step lies 0.26 ± 0.05 V from that of the stack with no layer, for an unknown cause. So the zero of these shifts is unsure by about that much, and those from the blank were mostly more negative than the measured ones. This layer's mean shift is negative from the blank and positive from the stack with no layer, so the calculation doesn't show which way it moves a threshold.", "threshold_shift_of_all_cells_V": {"mean": -0.023, "standard_error": 0.067, "cells": 127, "mean_from_the_stack_with_no_layer": 0.238}, "r2SCAN": {"vacuum_step_hafnia_less_silica_eV": -1.877, "slab_gap_eV": 3.712, "highest_filled_state_shares": {"O": 0.95, "Si": 0.01, "Hf": 0.02, "Nb": 0.02, "Al": 0.01}, "lowest_empty_state_shares": {"O": 0.31, "Si": 0.0, "Hf": 0.08, "Nb": 0.61, "Al": 0.0}, "threshold_shift_V": -0.046, "largest_force_left_eV_per_angstrom": 0.098, "dopants": {"Al": {"effective_coordination_number": 3.98, "oxygen_bond_angstrom": 1.764, "share_of_its_oxygens_on_Si": 0.25, "share_of_its_oxygens_on_Hf": 0.25}, "Nb": {"effective_coordination_number": 4.62, "oxygen_bond_angstrom": 1.92, "share_of_its_oxygens_on_Si": 0.24, "share_of_its_oxygens_on_Hf": 0.69}}, "Si_O_Si_bridges": 42, "oxygens_on_one_Si": 12, "O_O_bonds": 0}, "structure_from_the_learned_potentials": {"cell_angstrom": [10.5, 10.5, 29.0], "elements": "O O O O O Si O Si O O O O Si O Si O Si O Si O O O O Si O Si Si Si O Si O O O Si O Si Si O Si Si O O Si O O Si O Si O O O O O O O Si Si O O O O Si O O O O O O Si O O Si O O O O Hf O Hf Hf Hf Hf O O O O O O O Hf O O O O O O Hf O Hf Hf O O O O O O Hf O O O O Hf O Hf O O O Hf O Hf O O O O Hf O O O O O Hf Hf Hf O O Hf Hf O O Hf O Hf Hf Hf O Nb Nb O O Nb O O O O O O O Al O Nb O Nb O O O O O O Al Nb", "tags": "11101000101010011001111111101001000111111101001000110011101000000100001011211122222121222121112122121111212211212121222222112212221211111211211211111111111111111111111111", "positions_angstrom": [[3.651, 2.227, 9.518], [2.647, 7.772, 9.806], [5.097, 7.444, 10.787], [7.817, 4.798, 7.826], [2.389, 3.169, 11.513], [1.522, 1.25, 6.076], [5.402, 3.393, 7.569], [4.64, 0.647, 6.207], [6.683, 10.076, 12.432], [2.52, 8.545, 5.255], [3.996, 4.639, 9.647], [1.077, 5.396, 6.556], [4.214, 0.769, 9.196], [9.558, 6.74, 7.787], [8.636, 4.002, 6.67], [9.674, 0.881, 9.234], [3.164, 9.589, 13.491], [3.071, 0.876, 5.961], [10.462, 2.067, 8.429], [3.499, 8.177, 14.344], [4.207, 0.138, 14.125], [7.362, 6.737, 9.375], [0.004, 1.571, 11.591], [9.31, 5.067, 11.659], [0.07, 4.11, 11.942], [8.014, 9.091, 12.608], [4.47, 2.133, 17.613], [1.106, 8.886, 5.973], [7.525, 7.722, 11.845], [4.436, 5.568, 5.574], [0.708, 10.421, 5.513], [0.635, 3.031, 9.55], [4.964, 9.688, 5.573], [10.241, 6.297, 6.368], [1.336, 2.779, 5.47], [6.6, 0.079, 10.884], [3.528, 7.7, 11.185], [7.745, 1.244, 10.79], [3.769, 3.364, 10.669], [9.318, 0.731, 10.839], [3.357, 9.159, 11.944], [9.451, 5.406, 10.066], [2.011, 4.146, 6.102], [9.192, 9.812, 11.655], [1.316, 8.785, 7.599], [4.153, 4.334, 8.054], [0.486, 2.899, 18.283], [5.995, 3.208, 6.045], [0.04, 7.7, 5.59], [4.352, 5.691, 7.195], [9.418, 6.208, 12.782], [8.323, 8.952, 14.152], [7.597, 3.036, 5.939], [9.241, 5.176, 5.701], [2.99, 10.229, 9.134], [0.809, 2.936, 11.154], [6.687, 7.738, 10.444], [9.753, 3.099, 7.411], [6.841, 9.284, 9.906], [5.626, 4.54, 5.18], [3.855, 8.33, 7.494], [4.02, 8.399, 5.864], [4.667, 7.1, 5.128], [5.421, 1.825, 5.441], [1.115, 1.322, 7.62], [5.147, 0.588, 10.497], [2.792, 3.655, 7.455], [5.012, 0.698, 7.791], [2.661, 8.774, 8.517], [3.067, 4.83, 5.06], [2.878, 6.589, 12.239], [8.626, 5.834, 8.756], [5.867, 8.233, 20.061], [4.982, 3.182, 18.74], [2.284, 2.006, 23.938], [0.793, 7.503, 14.694], [5.81, 6.98, 18.497], [7.902, 4.213, 11.756], [7.534, 8.404, 23.511], [2.282, 5.818, 22.416], [0.533, 8.405, 23.514], [0.534, 3.153, 23.514], [7.534, 6.931, 22.123], [9.01, 7.415, 16.171], [0.533, 9.655, 21.929], [7.665, 3.116, 18.281], [0.534, 1.682, 22.124], [5.784, 7.259, 23.938], [0.534, 4.405, 21.931], [8.13, 9.296, 16.19], [9.281, 9.698, 23.885], [3.633, 5.386, 14.982], [2.218, 5.586, 20.287], [8.885, 2.108, 16.379], [9.282, 2.006, 23.937], [2.338, 8.34, 19.724], [4.034, 8.404, 23.515], [7.532, 1.681, 22.123], [4.416, 8.845, 16.101], [5.782, 5.817, 22.416], [2.922, 2.601, 17.264], [9.309, 3.055, 20.12], [5.773, 5.39, 20.252], [7.506, 5.829, 18.441], [2.283, 7.257, 23.94], [9.257, 0.31, 20.248], [5.782, 0.568, 22.413], [9.283, 7.257, 23.939], [5.878, 0.278, 20.274], [2.663, 9.947, 16.456], [4.031, 4.403, 21.932], [0.444, 9.454, 19.739], [7.533, 9.654, 21.928], [3.952, 4.474, 19.84], [4.031, 9.654, 21.93], [2.535, 7.389, 16.62], [2.281, 9.699, 23.888], [2.282, 0.568, 22.414], [0.533, 6.932, 22.124], [9.283, 0.569, 22.412], [5.783, 2.008, 23.938], [5.782, 4.449, 23.89], [9.329, 5.577, 20.198], [8.038, 0.094, 17.974], [7.533, 3.153, 23.514], [4.033, 1.681, 22.125], [8.329, 4.367, 14.467], [4.033, 6.93, 22.127], [7.531, 4.404, 21.93], [2.28, 4.448, 23.891], [9.7, 5.979, 14.745], [9.283, 5.818, 22.415], [7.558, 9.532, 19.703], [4.521, 8.685, 18.077], [5.324, 1.756, 16.356], [9.189, 1.721, 18.446], [4.211, 9.722, 19.804], [9.282, 4.447, 23.887], [2.25, 0.324, 20.254], [9.267, 6.872, 18.154], [5.784, 9.699, 23.887], [0.487, 4.268, 19.824], [7.687, 4.361, 19.828], [4.033, 3.153, 23.515], [3.929, 0.824, 18.504], [2.144, 6.982, 18.391], [8.047, 3.759, 16.28], [6.243, 4.377, 16.286], [0.999, 5.095, 14.376], [6.49, 3.761, 12.909], [3.926, 5.999, 18.455], [1.647, 9.929, 13.973], [5.467, 7.074, 16.288], [0.522, 0.454, 18.367], [6.181, 9.868, 15.656], [10.061, 9.994, 15.999], [5.026, 3.392, 11.705], [5.607, 0.916, 14.857], [2.314, 3.051, 19.994], [2.352, 6.316, 14.105], [9.362, 5.033, 16.719], [2.0, 1.678, 18.68], [9.256, 8.26, 19.776], [6.434, 2.181, 13.916], [0.517, 8.272, 17.945], [0.639, 5.794, 18.36], [7.434, 8.256, 17.94], [5.902, 5.268, 13.721], [5.34, 5.551, 15.398], [1.149, 9.158, 15.705]]}, "structure_after_r2SCAN": {"cell_angstrom": [10.5, 10.5, 29.0], "elements": "O O O O O Si O Si O O O O Si O Si O Si O Si O O O O Si O Si Si Si O Si O O O Si O Si Si O Si Si O O Si O O Si O Si O O O O O O O Si Si O O O O Si O O O O O O Si O O Si O O O O Hf O Hf Hf Hf Hf O O O O O O O Hf O O O O O O Hf O Hf Hf O O O O O O Hf O O O O Hf O Hf O O O Hf O Hf O O O O Hf O O O O O Hf Hf Hf O O Hf Hf O O Hf O Hf Hf Hf O Nb Nb O O Nb O O O O O O O Al O Nb O Nb O O O O O O Al Nb", "tags": "11101000101010011001111111101001000111111101001000110011101000000100001011211122222121222121112122121111212211212121222222112212221211111211211211111111111111111111111111", "positions_angstrom": [[3.63, 2.194, 9.509], [2.627, 7.689, 9.731], [5.111, 7.294, 10.649], [7.817, 4.798, 7.826], [2.395, 3.123, 11.518], [1.522, 1.25, 6.076], [5.402, 3.393, 7.569], [4.64, 0.647, 6.207], [6.779, 10.005, 12.422], [2.52, 8.545, 5.255], [3.98, 4.618, 9.648], [1.077, 5.396, 6.556], [4.228, 0.75, 9.203], [9.558, 6.74, 7.787], [8.636, 4.002, 6.67], [9.649, 0.871, 9.177], [3.316, 9.427, 13.326], [3.071, 0.876, 5.961], [10.462, 2.067, 8.429], [3.676, 7.999, 14.131], [4.402, -0.079, 13.986], [7.374, 6.721, 9.329], [0.05, 1.455, 11.547], [9.35, 5.015, 11.543], [0.021, 3.986, 11.924], [8.112, 8.979, 12.472], [4.788, 1.942, 17.281], [1.106, 8.886, 5.973], [7.506, 7.638, 11.778], [4.436, 5.568, 5.574], [0.708, 10.421, 5.513], [0.645, 2.999, 9.558], [4.964, 9.688, 5.573], [10.241, 6.297, 6.368], [1.336, 2.779, 5.47], [6.62, 0.043, 10.876], [3.557, 7.553, 11.059], [7.775, 1.198, 10.795], [3.76, 3.332, 10.649], [9.346, 0.667, 10.771], [3.481, 9.029, 11.781], [9.555, 5.415, 9.988], [2.011, 4.146, 6.102], [9.225, 9.695, 11.465], [1.316, 8.785, 7.599], [4.153, 4.334, 8.054], [0.78, 2.697, 17.925], [5.995, 3.208, 6.045], [0.04, 7.7, 5.59], [4.352, 5.691, 7.195], [9.483, 6.167, 12.647], [8.575, 8.816, 13.962], [7.597, 3.036, 5.939], [9.241, 5.176, 5.701], [3.011, 10.201, 9.17], [0.825, 2.85, 11.152], [6.669, 7.689, 10.383], [9.753, 3.099, 7.411], [6.805, 9.249, 9.894], [5.626, 4.54, 5.18], [3.855, 8.33, 7.494], [4.02, 8.399, 5.864], [4.667, 7.1, 5.128], [5.421, 1.825, 5.441], [1.115, 1.322, 7.62], [5.177, 0.588, 10.506], [2.792, 3.655, 7.455], [5.012, 0.698, 7.791], [2.661, 8.774, 8.517], [3.067, 4.83, 5.06], [2.963, 6.423, 12.105], [8.626, 5.834, 8.756], [6.133, 8.045, 19.779], [5.269, 2.998, 18.417], [2.588, 1.808, 23.602], [0.989, 7.313, 14.524], [6.084, 6.802, 18.2], [7.92, 4.199, 11.489], [7.838, 8.205, 23.175], [2.586, 5.619, 22.08], [0.838, 8.206, 23.178], [0.838, 2.955, 23.177], [7.838, 6.732, 21.787], [9.253, 7.218, 15.957], [0.837, 9.457, 21.593], [7.922, 2.899, 17.966], [0.838, 1.484, 21.788], [6.089, 7.06, 23.601], [0.838, 4.207, 21.595], [8.372, 9.111, 15.967], [9.586, 9.499, 23.549], [3.843, 5.164, 14.813], [2.502, 5.398, 19.937], [9.102, 1.872, 16.05], [9.587, 1.808, 23.601], [2.625, 8.144, 19.417], [4.338, 8.205, 23.178], [7.837, 1.482, 21.787], [4.675, 8.691, 15.816], [6.087, 5.619, 22.079], [3.237, 2.376, 16.896], [9.603, 2.866, 19.773], [6.06, 5.194, 19.933], [7.775, 5.647, 18.151], [2.587, 7.058, 23.604], [9.56, 0.125, 19.925], [6.086, 0.37, 22.077], [9.587, 7.058, 23.603], [6.178, 0.104, 19.95], [2.882, 9.736, 16.275], [4.335, 4.205, 21.596], [0.738, 9.278, 19.425], [7.837, 9.456, 21.592], [4.247, 4.277, 19.509], [4.336, 9.455, 21.594], [2.802, 7.159, 16.335], [2.585, 9.5, 23.552], [2.587, 0.37, 22.078], [0.838, 6.733, 21.788], [9.588, 0.37, 22.076], [6.087, 1.809, 23.602], [6.087, 4.251, 23.554], [9.623, 5.374, 19.854], [8.291, -0.089, 17.701], [7.837, 2.954, 23.178], [4.338, 1.483, 21.788], [8.486, 4.177, 14.165], [4.337, 6.732, 21.791], [7.835, 4.206, 21.594], [2.584, 4.25, 23.554], [9.895, 5.789, 14.55], [9.588, 5.619, 22.079], [7.836, 9.343, 19.414], [4.797, 8.503, 17.786], [5.673, 1.553, 16.054], [9.476, 1.532, 18.097], [4.504, 9.544, 19.481], [9.587, 4.248, 23.551], [2.545, 0.141, 19.909], [9.539, 6.674, 17.927], [6.088, 9.5, 23.551], [0.777, 4.049, 19.473], [7.956, 4.157, 19.491], [4.338, 2.954, 23.179], [4.249, 0.652, 18.192], [2.43, 6.766, 18.112], [8.224, 3.508, 15.94], [6.438, 4.203, 16.053], [1.188, 4.905, 14.204], [6.61, 3.657, 12.705], [4.213, 5.793, 18.134], [1.816, 9.768, 13.816], [5.736, 6.924, 16.014], [0.824, 0.256, 18.038], [6.445, 9.683, 15.394], [10.284, 9.827, 15.816], [5.046, 3.311, 11.642], [5.894, 0.698, 14.535], [2.614, 2.86, 19.626], [2.546, 6.129, 13.989], [9.537, 4.765, 16.424], [2.303, 1.475, 18.314], [9.548, 8.073, 19.498], [6.645, 2.047, 13.663], [0.793, 8.071, 17.667], [0.916, 5.582, 18.014], [7.698, 8.071, 17.697], [6.082, 5.183, 13.514], [5.54, 5.387, 15.187], [1.352, 8.961, 15.548]]}, "run_times": ["melt and quench of 2 cells with the learned potential PET-MAD, 64 runs (170 atoms): 2,141 to 6,332 s each on 4 vCPUs (AMD EPYC, Intel Xeon).", "r²SCAN relaxation, 128 runs (170 atoms): 119 to 1,205 s each on 16 vCPUs (AMD EPYC, Intel Xeon).", "HSE06 single point, 4 runs (170 atoms): 407 to 812 s each on 16 vCPUs (AMD EPYC)."]}